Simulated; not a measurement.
{"formula": "PaPuCl5", "space_group": "P2_1/m", "property": "electric field gradients and quadrupole couplings", "method": {"name": "r²SCAN+rVV10", "program": "dft", "known_error": "In our tests on 74 crystals, none a known magnet or with a U, 83 quadrupole couplings lay typically 10% from the measured ones, but small ones can be far off, and in four salts with nearly degenerate d orbitals Fe's Mössbauer splittings were mostly 1.6 to 3 times too large."}, "notes": ["The gradients are for atoms at rest. Vzz is the tensor's principal value of largest size. A coupling is the size of eQVzz/h, for the isotope's tabulated quadrupole moment Q (Stone, IAEA, INDC(NDS)-0833, 2021). A site's number counts its element's sites in the structure's order.", "Spin–orbit coupling is left out, which can move the gradients at and beside Pa and Pu. In our tests it moved some heavy elements' by next to nothing, and Bi's in Bi₂Se₃ by over half.", "The gradients are those of the magnetic state, whose order, uneven filling of the orbitals or slight distortion can give a site a gradient or an asymmetry that the structure's symmetry forbids. Where it makes a site's atoms differ, the largest is given. An NQR line leaves out the hyperfine field of that order, which would split it.", "The remaining notes are on the crystal's structure and ground state.", "Few compounds of Pa have been made, so a missing competing phase is likelier than usual.", "A partly filled 5f shell has several states in r²SCAN, and a calculation can end in one that is up to 0.1 eV per atom above the lowest, with another gap and another ranking of the magnetic orders.", "The ground state's moments on protactinium and plutonium are the spins alone, without the orbital moments that spin–orbit coupling brings. The real moments on protactinium and plutonium, and their order, may be quite different, or they may vanish.", "The ground state's two gaps alone don't show whether spin–orbit coupling has inverted the bands.", "r²SCAN+rVV10 can choose the wrong magnetic order, or give one to a crystal that really has none."], "caution": "Some of these results are doubtful; see the notes after them.", "values": {"sites": {"Pa": {"Vzz_1e21_V_per_m2": null}, "Pu": {"Vzz_1e21_V_per_m2": null}, "Cl1": {"Vzz_1e21_V_per_m2": -5.76, "asymmetry": 0.41, "Vzz_axis": "at 89° to its shortest bond (to Pa)", "isotope": "35Cl", "quadrupole_coupling_size_MHz": 11.4, "highest_NQR_line_MHz": 5.85}, "Cl2": {"Vzz_1e21_V_per_m2": 0.93, "asymmetry": 0.85, "Vzz_axis": "towards a neighbouring Pa", "isotope": "35Cl", "quadrupole_coupling_size_MHz": 1.83, "highest_NQR_line_MHz": 1.02}, "Cl3": {"Vzz_1e21_V_per_m2": -1.16, "asymmetry": 0.91, "Vzz_axis": "at 83° to its shortest bond (to Pa)", "isotope": "35Cl", "quadrupole_coupling_size_MHz": 2.29, "highest_NQR_line_MHz": 1.29}, "Cl4": {"Vzz_1e21_V_per_m2": -3.11, "asymmetry": 0.78, "Vzz_axis": "at 69° to its shortest bond (to Pu)", "isotope": "35Cl", "quadrupole_coupling_size_MHz": 6.15, "highest_NQR_line_MHz": 3.37}, "Cl5": {"Vzz_1e21_V_per_m2": -3.28, "asymmetry": 0.69, "Vzz_axis": "at 69° to its shortest bond (to Pa)", "isotope": "35Cl", "quadrupole_coupling_size_MHz": 6.47, "highest_NQR_line_MHz": 3.48}}}, "structure": {"cell": {"a": 7.415, "b": 3.927, "c": 12.46, "beta": 88.96}, "sites": [["Pa", "2e", 0.0782, 0.25, 0.1646], ["Pu", "2e", 0.5813, 0.25, 0.6609], ["Cl", "2e", 0.1702, 0.25, 0.7729], ["Cl", "2e", 0.1424, 0.25, 0.3829], ["Cl", "2e", 0.4533, 0.25, 0.172], ["Cl", "2e", 0.6464, 0.25, 0.4298], ["Cl", "2e", 0.8135, 0.25, 0.9912]], "relaxed_in": "r²SCAN+rVV10", "starting_structure": "a calculated one from the Alexandria database"}, "ground_state": {"method": "r²SCAN+rVV10", "program": "dft", "energy_above_hull_meV_per_atom": 46, "magnetic_order": "ferromagnetic", "kind_of_order_is_decided_in_this_method": false}, "notes_on_the_results": {"notes": ["In 10²¹ V/m², Vzz comes out as −6.4 (asymmetry 0.76) at Pa and −32.3 (asymmetry 0.40) at Pu. That isn't given as a value, since the f shell may be partly filled, and this calculation can't be relied on for which of its orbitals are filled.", "By Löwdin's projections, Cl1's p orbital along the axis of Vzz holds 1.84 electrons, and the two across it 1.74 each on average; Cl4's p orbital along the axis of Vzz holds 1.83 electrons, and the two across it 1.76 each on average; Cl5's p orbital along the axis of Vzz holds 1.81 electrons, and the two across it 1.75 each on average. These counts move charge from anions to cations, so they compare only between sites with like neighbours, and to about 0.03 electron. In our tests an imbalance of under 0.2 electron followed the gradient poorly.", "Where the asymmetry is near 1, Vzz's sign and axis say little.", "The remaining notes are on the crystal's structure and ground state.", "The crystal's strongest bonds, judged by their lengths, formed layers before its relaxation, and now form a three-dimensional network.", "The magnetic order is undecided, since the runs disagree on how the lowest states rank.", "The magnetic order is in doubt, since the runs that ranked the orders may have filled the orbitals differently.", "An earlier run with moments ended about 48 meV per atom below the ground state that is given, in a state of the electrons that the final runs didn't find again. So the crystal's energy is probably too high by about that, and the differences between its magnetic orders are in doubt.", "r²SCAN puts the filled 5f levels of protactinium and plutonium too high and the empty ones too low, so the real gap may be much wider than r²SCAN's, as it was by 1.5 to 2 eV in our tests of three dioxides."]}, "run_times": {"this_property": ["r²SCAN+rVV10 single point with electric field gradients (14 atoms, 120 k-points, spin-polarised): 2.4 min on 16 vCPUs (Intel Xeon).", "r²SCAN+rVV10 single point (14 atoms, 120 k-points, spin-polarised): 2.5 min on 16 vCPUs (Intel Xeon).", "Together these used 78 vCPU-minutes."]}}